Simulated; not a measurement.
{"formula": "W2C", "space_group": "P-31m", "property": "core-level shift in X-ray photoemission", "of": {"line": "W 4f", "reference": "tungsten, in space group 229"}, "method": {"name": "r²SCAN without spin–orbit coupling, with a core electron lifted to the Fermi level on one atom in a supercell of 54 atoms, and the valence electrons relaxed (ΔSCF). Our own script subtracts the reference crystal's result", "program": "VASP 6.6.1", "known_error": "In our tests on 43 lines of metals it missed the measured shifts by 0.3 eV on average, and Pd's and Pt's in intermetallics were about 0.6 too high."}, "notes": ["A positive shift is a higher binding energy than the reference's. The initial-state part is from the level's depth in the ground state, and the screening part is positive where the hole is screened less well than in the reference. Satellites, vibrations and surfaces are left out.", "The level's depth is from the crystal's own cell, and the screening part from two runs of the supercell with the same settings, with the hole and without. There the hole's atom is a species of its own, and the others may have softer PAW files.", "The reference was calculated at its measured structure."], "caution": "The crystal's structure or ground state is in some doubt; see the notes after the results.", "values": {"binding_energy_from_the_fermi_level_eV": 31.71, "binding_energy_shift_eV": 0.31, "initial_state_part_eV": 0.51, "screening_part_eV": -0.21, "counted_from": "the Fermi level", "reference_counted_from": "the Fermi level"}, "structure": {"cell": {"a": 5.226, "c": 4.744}, "sites": [["W", "6k", 0.3321, 0, 0.2476], ["C", "1a", 0, 0, 0], ["C", "2d", "1/3", "2/3", 0.5]], "relaxed_in": "r²SCAN", "starting_structure": "a calculated one from the Open Quantum Materials Database"}, "ground_state": {"method": "r²SCAN", "program": "our DFT code", "energy_above_hull_meV_per_atom": 127, "magnetic_order": "none"}, "notes_on_the_results": {"notes": ["The remaining notes are on the crystal's structure and ground state.", "Another structure of this formula, one from the Materials Project in space group Pbcn, lies 16 meV per atom below the crystal."]}, "run_times": {"this_property": ["VASP, r²SCAN ground state with its core levels, 2 runs: 26 s (1 atom, 24×24×24 k-mesh) and 73 s (9 atoms, 1,100 k-points) on 16 vCPUs.", "VASP, r²SCAN ΔSCF core-level binding energy from a ground state and a core-hole run, 2 runs: 5.2 min (27 atoms, 4×4×4 k-mesh) and 19 min (54 atoms, 48 k-points) on 16 vCPUs (Intel Xeon).", "Together these used 6.8 vCPU-hours.", "Its runs, timed or not, include those on its reference."]}}